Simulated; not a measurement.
{"formula": "CuI", "space_group": "F-43m", "property": "relaxed structure and ground state", "method": {"name": "PBE", "program": "VASP 6.6.1", "in_general": "The crystal is relaxed with density functional theory in VASP, a plane-wave PAW code, using PBE, a GGA functional, with spin. DFT starts from a learned potential's guess (PET-MAD or PET-OMat) where that lies near the starting structure, and from the starting structure too where the guess goes far. A few collinear magnetic orders are tried wherever a moment survives, and the relaxation keeps the starting symmetry unless such an order lowers it. All this is at 0 K, for perfectly ordered crystals, without zero-point energy, spin–orbit coupling, a Hubbard U or long-range dispersion forces. VASP gives the energies, forces and stresses, and our own optimiser moves the atoms and the cell, with the stress corrected for the finite cutoff.", "caveats": ["Spin–orbit coupling, which is left out, may narrow this gap. In our tests on 207 iodides, pooled over methods from PBE and r²SCAN to hybrids and G₀W₀, it took 0.2 eV off the gap in the median, and up to 0.5."]}, "structure": {"cell": {"a": 6.075}, "sites": [["Cu", "4a", 0, 0, 0], ["I", "4c", 0.25, 0.25, 0.25]], "relaxed_in": "PBE", "starting_structure": "a measured one from the Crystallography Open Database", "before_relaxation": {"space_group": "F-43m", "cell": {"a": 6.054}, "sites": [["Cu", "4a", 0, 0, 0], ["I", "4c", 0.25, 0.25, 0.25]]}}, "values": {"volume_Å3_per_atom": 28.02, "density_g_per_cm3": 5.64, "formation_energy_eV_per_atom": -0.145, "band_gap_eV": 1.11, "least_direct_gap_eV": 1.11, "magnetic_order": "none"}, "measured": ["Measured at an unlisted temperature: a = 6.054 Å (Hull and Keen, Physical Review B, 1994; COD 9013920). The relaxed volume is 1.0% larger."], "notes_on_the_results": {"notes": ["Relaxed CuI: space group F-43m, 2 atoms in the primitive cell, 28.02 Å³ per atom, 5.64 g/cm³", "Neighbours: Cu has 4 I at 2.63 Å [CuI₄ tetrahedron]. I has 4 Cu at 2.63 Å.", "Formation energy: −0.145 eV per atom, from fcc Cu (space group Fm-3m) and solid I₂ (space group Cmce).", "Magnetism: no moments. No lower state came from starting with parallel or opposed spins.", "Band gap (PBE): 1.11 eV, direct, at Γ. Spin–orbit coupling, which is left out, may narrow this gap. In our tests on 207 iodides, pooled over methods from PBE and r²SCAN to hybrids and G₀W₀, it took 0.2 eV off the gap in the median, and up to 0.5."]}, "run_times": {"this_calculation": ["VASP, PBE single point, 4 runs: from 5 s (2 atoms, 7×7×7 k-mesh) to 15 s (4 atoms, 32 k-points, spin-polarised, light settings) on 16 vCPUs (AMD EPYC), summing to 35 s.", "The learned potential PET-OMat, finite-difference Hessian to precondition DFT's relaxation (2 atoms): 10 s on 4 vCPUs (AMD EPYC).", "VASP, PBE relaxation (2 atoms, 5×5×5 k-mesh, 2 steps): 7 s on 16 vCPUs (AMD EPYC).", "VASP, PBE single point with band energies (2 atoms, 6×6×6 k-mesh, bands at 47 k-points): 12 s on 16 vCPUs (AMD EPYC).", "Together these used 15 vCPU-minutes."]}}